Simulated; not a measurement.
{"formula": "Sc2WC3", "space_group": "Pbam", "property": "band gap", "method": {"name": "HSE06, without phonons or spin–orbit coupling", "program": "dft", "known_error": "In our tests HSE06 closed several narrow gaps, of up to 0.3 eV, and an optical one of 0.75 eV. A zero can also be false where the real crystal has a lower symmetry."}, "structure": {"cell": {"a": 5.903, "b": 14.558, "c": 3.343}, "sites": [["Sc", "2a", 0, 0, 0], ["Sc", "2d", 0, 0.5, 0.5], ["Sc", "4g", 0.1341, 0.3195, 0], ["W", "4h", 0.1948, 0.1538, 0.5], ["C", "4g", 0.1734, 0.5883, 0], ["C", "4h", 0.1164, 0.778, 0.5], ["C", "4h", 0.1471, 0.8852, 0.5]], "relaxed_in": "r²SCAN", "starting_structure": "a guess, made by putting other elements into another crystal's structure, and relaxing or resizing it with learned potentials"}, "values": {"band_gap_eV": 0.0, "band_gap_with_spin_orbit_eV": null}, "ground_state": {"method": "r²SCAN", "program": "dft", "energy_above_hull_meV_per_atom": 92, "band_gap_eV": 0.0, "band_gap_with_spin_orbit_eV": 0.0, "magnetic_order": "none"}, "notes_on_the_results": {"notes": ["HSE06 with spin–orbit coupling wasn't run, since so plain a metal would have no gap with it either."]}, "run_times": {"this_property": ["HSE06 single point with band energies (24 atoms, 64 k-points, bands at 5 k-points): 33 s on 16 vCPUs (AMD EPYC)."]}}